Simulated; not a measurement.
{"reaction": "Al(OMe)3 → Al(OMe)2 + OMe", "what": "Loss of OMe from trimethoxoaluminium as a radical, in the gas", "ligands": {"OMe": "methoxo"}, "about": "Each species is calculated as one uncharged molecule in vacuum, in its lowest form found, whatever its form in a real solid, liquid or vapour. Molecules are chosen to fill series, and some have never been made.", "series": ["Loss of OMe from M(OMe)3 as a radical, in the gas", "Loss of X from AlX3 as a radical, in the gas", "Loss of OMe from Al(OMe)Z2 as a radical, in the gas", "Loss of OMe from Al(OMe)ₙMe₃₋ₙ as a radical, in the gas"], "method": {"program": "The DFT code, in Gaussian basis sets, with all electrons and scalar relativity (X2C).", "structures": "Shapes, conformers and spins were searched with the learned potential OrbMol-v2. The lowest few of each spin were then relaxed in PBE0-D3(BJ), which also gave the harmonic vibrations. That used x2c-TZVPPall on C and H, and the energies' basis on other atoms.", "energies": "Single points on those structures, each with a search for lower electronic states, in x2c-TZVPPall (quadruple zeta from K on) with added diffuse functions, and with no counterpoise correction. Open shells are unrestricted, and so is a singlet where that lowers it. Each species has the spin that is lowest in ωB97M-V, which is the main method. ωB97M(2) is a double hybrid.", "CCSD(T)": "On restricted Hartree–Fock orbitals, in x2c-TZVPPall, plus MP2's change on going to x2c-QZVPPall with added diffuse functions. Hf to Hg instead have cc-pwCVTZ-PP and cc-pwCVQZ-PP, with core potentials. The valence is correlated, with any shells just under it, and the rest is frozen. It isn't extrapolated to a complete basis.", "thermal_terms": "An ideal gas at 1 bar, of rigid rotors with PBE0-D3(BJ)'s unscaled harmonic vibrations. The entropy of modes under about 100 cm⁻¹ is damped by Grimme's formula. Only one conformer counts, so entropies and free energies of floppy molecules are rough. All the methods share these terms, and the spin–orbit shift.", "charges_and_bond_orders": "Intrinsic charges and spin populations come from the DFT code's own form of intrinsic atomic orbitals, and bond orders are Wiberg–Mayer indices in similar orbitals.", "spin_orbit_coupling": "Only degenerate radicals' first-order lowering is counted, from their PBE0 orbitals, or for a free atom from the DFT code's built-in PBE atom."}, "check_against_measurements": "This reaction counts as unchecked, as the check had too few cases like it. On 36 measured main-group bond enthalpies (nearly all to H, halogens or alkyls, and none of them to Ga or In), ωB97M-V is off by a mean of 10 kJ/mol (3.1%), and passes the marks that were set beforehand.", "check_of_the_search": "Of 139 random reactions that were searched again, with 2.5 times the effort and other random starts, 0 of 263 species and 2 of 32 saddles came out over 4 kJ/mol lower. The largest fall in a barrier was 41 kJ/mol (13%). The reaction enthalpies moved by a mean of 0.1 kJ/mol (0.04%). That leaves out 1 whose repeat hadn't ended.", "products_less_reactants": {"enthalpy_at_298_K_kJ_per_mol": {"ωB97M-V": 478.5, "PBE0-D3(BJ)": 444.9, "r²SCAN-D4": 443.5, "ωB97M(2)": 472.5, "CCSD(T)": 481.7}, "agreement": "The 5 values agree on its sign. They span 38 kJ/mol, or 8% of ωB97M-V's.", "its_parts_kJ_per_mol": {"ωB97M-V electronic energy": 494.8, "spin–orbit shift": -0.8, "PBE0-D3(BJ) zero-point energy": -17.7, "heating to 298 K": 2.2}, "PBE0-D3(BJ)_entropy_at_298_K_J_per_mol_K": 179, "ωB97M-V_Gibbs_energy_at_1_bar_kJ_per_mol": {"298 K": 425, "500 K": 387, "700 K": 349}, "D3(BJ)_dispersion's_part_of_PBE0's_value_kJ_per_mol": 5.0}, "the_broken_bond_in_PBE0-D3(BJ)": {"ligand": "OMe", "distances_Å": {"Al–O": 1.678}, "bond_order": 0.78, "relaxed_force_constant_N_per_m": 415, "ligand's_intrinsic_charge_e": -0.5, "ligand's_Bader_charge_e": -0.84, "electronic_energy_to_part_the_unrelaxed_fragments_kJ_per_mol": 466, "their_relaxation_afterwards_kJ_per_mol": {"the rest": -1, "the ligand": -5}}, "ceilings_on_the_rate": {"method": "A rough ceiling, as no path was searched: the equilibrium constant, times the rate at which the two products would rejoin if every collision of hard spheres 5 Å across did so, and at most kT/h. A barrier to rejoining, a change of spin or the need to line up makes the real rate lower, perhaps by powers of ten. It's the forward rate alone, in the high-pressure limit, so a small molecule at a reactor's pressure can be far slower, and a surface far faster. The rates aren't checked against measurements, and an error of 10 kJ/mol changes one 8-fold at 300 °C. The methods share their entropies, whose error can be tenfold too, and isn't in the spread.", "200 °C": {"log10_of_the_rate_per_s": {"ωB97M-V": -33.4, "PBE0-D3(BJ)": -29.7, "r²SCAN-D4": -29.5, "ωB97M(2)": -32.7, "CCSD(T)": -33.7}, "spread_across_methods_in_powers_of_ten": 4.2, "in_ωB97M-V": {"set_by": "the products' parting", "ΔH_kJ_per_mol": 478, "log10_of_the_prefactor_of_exp(−ΔH/RT)_per_s": 19.3}}, "300 °C": {"log10_of_the_rate_per_s": {"ωB97M-V": -24.2, "PBE0-D3(BJ)": -21.1, "r²SCAN-D4": -21.0, "ωB97M(2)": -23.6, "CCSD(T)": -24.4}, "spread_across_methods_in_powers_of_ten": 3.5, "in_ωB97M-V": {"set_by": "the products' parting", "ΔH_kJ_per_mol": 477, "log10_of_the_prefactor_of_exp(−ΔH/RT)_per_s": 19.3}}, "400 °C": {"log10_of_the_rate_per_s": {"ωB97M-V": -17.7, "PBE0-D3(BJ)": -15.1, "r²SCAN-D4": -14.9, "ωB97M(2)": -17.2, "CCSD(T)": -17.9}, "spread_across_methods_in_powers_of_ten": 3.0, "in_ωB97M-V": {"set_by": "the products' parting", "ΔH_kJ_per_mol": 476, "log10_of_the_prefactor_of_exp(−ΔH/RT)_per_s": 19.3}}}, "species": [{"species": "Al(OMe)3", "name": "trimethoxoaluminium", "formula": "C3H9AlO3", "spin": "singlet", "starts_relaxed": {"by the learned potential": 32, "by DFT, until clearly higher": 1}, "in_PBE0-D3(BJ)": {"bonds_to_the_centre": [{"ligand": "OMe", "count": 3, "distances_Å": {"Al–O": 1.678}, "bond_order": 0.78, "relaxed_force_constant_N_per_m": 415, "ligand's_intrinsic_charge_e": -0.5}], "angles_degrees": {"O–Al–O": [120]}, "centre's_charge_e": {"intrinsic": 1.5, "Bader": 2.52}, "dipole_moment_D": 0.0, "highest_filled_level_eV": -7.93, "orbital_gap_eV": 7.35, "zero_point_energy_kJ_per_mol": 332.8, "entropy_at_298_K_J_per_mol_K": 425, "strongest_harmonic_infrared_bands_[cm⁻¹,km/mol]": [[807, 199], [1178, 355], [1231, 687], [3010, 262], [3079, 233]], "atoms_Å": "Al 0.000 0.000 0.000; C 0.391 -1.110 -2.571; O -0.105 -0.164 -1.667; H -0.436 -1.577 -3.115; H 1.042 -0.623 -3.303; H 0.964 -1.902 -2.077; C -1.494 2.382 0.299; O -0.738 1.299 0.763; H -1.625 2.366 -0.788; H -1.005 3.323 0.569; H -2.485 2.373 0.762; C 1.104 -1.271 2.272; O 0.843 -1.135 0.904; H 2.183 -1.274 2.448; H 0.701 -2.220 2.637; H 0.663 -0.462 2.865"}}, {"species": "Al(OMe)2", "name": "dimethoxoaluminium", "formula": "C2H6AlO2", "spin": "doublet", "⟨S²⟩_in_ωB97M-V": 0.751, "starts_relaxed": {"by the learned potential": 32, "by DFT, until clearly higher": 2}, "in_PBE0-D3(BJ)": {"bonds_to_the_centre": [{"ligand": "OMe", "count": 2, "distances_Å": {"Al–O": 1.691}, "bond_order": 0.83, "relaxed_force_constant_N_per_m": 367, "ligand's_intrinsic_charge_e": -0.5}], "angles_degrees": {"O–Al–O": [119]}, "centre's_charge_e": {"intrinsic": 0.99, "Bader": 1.71}, "centre's_intrinsic_spin_population": 0.88, "dipole_moment_D": 1.04, "highest_filled_level_eV": -5.99, "orbital_gap_eV": 3.52, "zero_point_energy_kJ_per_mol": 219.6, "entropy_at_298_K_J_per_mol_K": 371, "strongest_harmonic_infrared_bands_[cm⁻¹,km/mol]": [[1165, 182], [1208, 143], [1223, 237], [3010, 183], [3083, 107]], "atoms_Å": "Al 0.000 0.000 0.000; C 2.614 -1.198 -0.229; O 1.573 -0.318 -0.534; H 2.353 -1.898 0.572; H 2.881 -1.783 -1.114; H 3.499 -0.638 0.086; C -0.574 2.175 -1.745; O -0.862 1.252 -0.729; H 0.436 2.051 -2.149; H -1.289 2.060 -2.565; H -0.666 3.194 -1.358"}}, {"species": "OMe", "name": "methoxyl radical", "formula": "CH3O", "smiles": "C[O]", "spin": "doublet", "⟨S²⟩_in_ωB97M-V": 0.754}], "run_times": ["search over shapes, conformers and spins, with the learned potential OrbMol-v2, 3 runs (5 to 16 atoms): 16 to 85 s each on 4 vCPUs (AMD EPYC).", "PBE0-D3(BJ) relaxations and vibrations, in the DFT code (16 atoms): 43 s on 8 vCPUs (AMD EPYC).", "single points in four functionals, with PBE0's charges and bond orders, in the DFT code (16 atoms): 41 s on 8 vCPUs (AMD EPYC).", "PBE0-D3(BJ) relaxations and vibrations, in the DFT code, 2 runs (5 to 11 atoms): 26 to 58 s each on 4 vCPUs (AMD EPYC).", "single points in four functionals, with PBE0's charges and bond orders, in the DFT code, 2 runs (5 to 11 atoms): 17 to 41 s each on 4 vCPUs (AMD EPYC).", "CCSD(T) in a triple-zeta basis, and MP2 in a quadruple-zeta one, in the DFT code (16 atoms): 94 s on 16 vCPUs (AMD EPYC).", "CCSD(T) in a triple-zeta basis, and MP2 in a quadruple-zeta one, in the DFT code (11 atoms): 99 s on 8 vCPUs (AMD EPYC).", "CCSD(T) in a triple-zeta basis, and MP2 in a quadruple-zeta one, in the DFT code (5 atoms): 16 s on 4 vCPUs (AMD EPYC).", "PBE0-D3(BJ) single points of the two unrelaxed fragments, in the DFT code (11 atoms): 4 s on 4 vCPUs (AMD EPYC)."]}